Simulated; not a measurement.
{"formula": "Be2(BO3)(OH)", "space_group": "Pbca", "property": "lattice thermal conductivity", "of": {"temperature_K": 600}, "method": {"name": "the phonons' Boltzmann equation with three-phonon, four-phonon and isotope scattering, and wave-like tunnelling between branches, on forces from r²SCAN", "program": "The DFT code, phono3py 4.13 and FourPhonon 1.3, with our own scripts for the force constants", "known_error": "Our test against measurement left out runs that failed such a check."}, "notes": ["The crystal is taken as perfectly ordered, and any mixing of its elements on one kind of site, as in a solid solution, would usually lower the conductivity, and greatly if their masses differ widely.", "An element's sites are numbered in the order in which the structure lists them.", "Wavevectors q are in the reciprocal axes of the conventional cell.", "The remaining notes are on the crystal's structure and ground state.", "The gap in r²SCAN is typically 20 to 30% too narrow, by our tests."], "caution": "Some of these results are doubtful; see the notes after them.", "values": {"conductivity_W_per_m_K": null}, "structure": {"cell": {"a": 4.426, "b": 9.762, "c": 12.139}, "sites": [["Be", "8c", 0.2227, 0.2365, 0.068], ["Be", "8c", 0.24, 0.0015, 0.1889], ["H", "8c", 0.0396, 0.186, 0.7237], ["B", "8c", 0.2267, 0.1057, 0.3933], ["O", "8c", 0.0825, 0.6, 0.1026], ["O", "8c", 0.1173, 0.687, 0.4658], ["O", "8c", 0.1187, 0.5368, 0.3125], ["O", "8c", 0.2051, 0.1618, 0.6746]], "relaxed_in": "r²SCAN", "starting_structure": "a calculated one from the Materials Project"}, "ground_state": {"method": "r²SCAN", "program": "dft", "energy_above_hull_meV_per_atom": 0, "magnetic_order": "none"}, "notes_on_the_results": {"notes": ["The conductivity isn't settled, since the mesh of phonons is too coarse for it.", "The solution itself came to 6.89 W/(m K), as a mean over directions. That and the figures below may be far off, and count as no values. The force constants were fitted to the forces in 36 randomly displaced supercells, with Born charges found by perturbation theory with r²SCAN.", "By direction, the solution came to 9.93 W/(m K) along a, 4.99 along b and 5.74 along c.", "The heat capacity is 3.84 MJ/(m³ K). In displacements as large as classical thermal motion's, the cubic forces are 19% of the harmonic ones. The strongest bonds set that figure, which says little of a loosely held atom. Over all the modes, most of which carry little heat, the phonons' widths are on average 5.0% of their frequencies, and would be 1.4% without four-phonon scattering. Four-phonon collisions make 20% of the scattering of those that carry the heat.", "Half of the heat is carried by phonons below 99 cm⁻¹, and nine tenths below 328, in a spectrum that reaches 3600 and whose widest gap runs from 1447 to 3510. Half is carried by free paths of over 21 nm, in modes that hold 0.61% of the heat capacity. Half is carried by phonons that are faster than 4.5 km/s, and half by those that live longer than 4.6 ps. These medians follow whichever modes still carry the heat, so more scattering can raise them.", "By frequency, 50% of the heat is carried below 100 cm⁻¹, and from there, in steps of 50 cm⁻¹, the shares are 21, 7, 5, 5, 3, 2, 1 and 1%, with 5% above 500. By branch, counted from the lowest at each wavevector, the first 6 carry 24, 24, 6, 3, 2 and 2%, and the other 186 together 39%.", "These are the 8 modes with the largest shares of the heat on this mesh of 63 wavevectors, each with its number of equivalent wavevectors, its frequency, speed and lifetime, and their joint share: branch 2 at q = (0, 0, 1/3), ×2, 57 cm⁻¹, 6.2 km/s, 16 ps, 4.5%; branch 2 at q = (0, 1/3, 0), ×2, 61 cm⁻¹, 5.2 km/s, 17 ps, 4.4%; branch 1 at q = (1/7, 0, 1/3), ×4, 71 cm⁻¹, 5.2 km/s, 9.9 ps, 3.8%; branch 1 at q = (1/7, 0, 0), ×2, 53 cm⁻¹, 5.5 km/s, 14 ps, 3.8%; branch 1 at q = (1/7, 1/3, 1/3), ×8, 80 cm⁻¹, 4.8 km/s, 6.1 ps, 3.8%; branch 2 at q = (0, 1/3, 1/3), ×4, 74 cm⁻¹, 4.7 km/s, 9.5 ps, 3.2%; branch 2 at q = (1/7, 0, 0), ×2, 64 cm⁻¹, 5.4 km/s, 12 ps, 3.2%; branch 1 at q = (0, 1/3, 0), ×2, 51 cm⁻¹, 3.9 km/s, 20 ps, 3.1%. The modes nearest Γ also stand for the longer waves that the mesh misses, so their shares, and those of the lowest frequencies, depend on the mesh. The four-phonon rates are sampled at random, so the lifetime and share of a mode that is scattered mostly that way can be far off.", "It would be 24% higher without four-phonon scattering, 2% higher with one isotope of each element, and the same by relaxation times, which treat every collision as resisting the flow. Tunnelling between modes gives 20% of it, or 1.4 W/(m K), which is left out of the shares of the heat above. Our own correction for the longest sound waves, which phono3py's mesh samples poorly, gives 16% of the conductivity. In grains of 100 nm, whose walls scatter every phonon, it is 5.51 W/(m K), or 80% as much. That includes 1.4 W/(m K) of tunnelling, which was calculated again with the walls' scattering added to the modes' widths. Of the heat in those grains, tunnelling aside, half is carried below 130 cm⁻¹ and nine tenths below 387, and the lowest three branches carry 43%. With tunnelling, the conductivity within such a grain is 8.24 W/(m K) along a, 3.76 along b and 4.51 along c. Tunnelling isn't calculated again for the mean values without four-phonon scattering and with one isotope of each element, but is held at 1.4 W/(m K).", "By the fitted force constants, the lowest optical mode at Γ is 88 cm⁻¹, moving the atoms mostly along a, with 72% of its kinetic energy on O (28% on O2 and 20% on O1), 15% on Be and 12% on B; and the lowest mode of the waves that double the cell, at q = (0, 0, 1/2), is 66 cm⁻¹, with 69% of its kinetic energy on O (21% on O3 and 19% on O1), 19% on Be (11% on Be2) and 11% on B. A mode can be low because its atoms are heavy, so these shares needn't show which atom is held most loosely.", "At 600 K its phonons are strongly damped. Heat then also shifts their frequencies, which is left out, and can change the value by a third or more. The widths and the four-phonon share may be too high, and the conductivity too low, since the crystal has stiff bonds, with phonons up to 3600 cm⁻¹, and where such bonds swing, as in a molecular ion, this method can overstate four-phonon scattering. Hydrogen's zero-point motion is large, and its effect on the force constants is left out. In our test, r²SCAN gave LiH 1.5 times its measured conductivity, and NaH 3 times a pressed pellet's.", "A separate calculation of its harmonic spectrum, by frozen waves, found no imaginary mode at its own wavevectors."]}, "run_times": {"this_property": ["Drawing of randomly displaced supercells: 8 s on 4 vCPUs (Intel Xeon).", "r²SCAN single point, 40 runs: from 8 s (192 atoms, 3 k-points) to 58 s (320 atoms, 4 k-points) on 16 vCPUs, summing to 13 min.", "r²SCAN DFPT permittivity and Born charges with their ground state (64 atoms, 20 k-points, further k-points of its own for the field's response): 31 s on 16 vCPUs (AMD EPYC).", "phono3py and FourPhonon, phonon Boltzmann transport with three-phonon scattering and randomly sampled four-phonon processes, after a fit of force constants to given forces (64 atoms, 63 three-phonon q-points): 20 min on 16 vCPUs (AMD EPYC).", "Together these used 8.9 vCPU-hours."]}}